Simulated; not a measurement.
{"formula": "LaMg2Ga6", "space_group": "Immm", "property": "Bader charges", "method": {"name": "r²SCAN, with Bader's analysis of the density", "program": "our DFT code", "known_error": "In our tests on over 100 crystals, our DFT code's and VASP's mean charges of an element differed by 0.01 e in the median, and by about 0.3 e at most, in perchlorates, where our DFT code's match a calculation with all the electrons."}, "notes": ["Sites are numbered by element in the order of the structure's list, and are given only where an element's atoms differ by 0.05 e or more.", "A Bader charge is not an oxidation state: in a salt it's usually smaller, and in an alloy it also counts how the atoms share the space.", "Our own script averages the atoms' charges, and gives any maximum of the density on a bond between two like atoms of a non-metal or metalloid to those atoms.", "Electrons between the atoms, as in an electride, count as an atom's unless the density has a maximum there."], "values": {"mean_charges_e": {"La": 1.47, "Mg": 1.57, "Ga": -0.77}, "charges_of_unlike_sites_e": {"Ga1": -1.23, "Ga2": -0.54}, "mean_basin_volumes_Å3": {"La": 24.2, "Mg": 6.4, "Ga": 24.6}}, "structure": {"cell": {"a": 4.219, "b": 7.225, "c": 12.103}, "sites": [["La", "2a", 0, 0, 0], ["Mg", "4j", 0.5, 0, 0.3828], ["Ga", "4h", 0, 0.1742, 0.5], ["Ga", "8l", 0, 0.3087, 0.3071]], "relaxed_in": "r²SCAN", "starting_structure": "a calculated one from the Alexandria database"}, "ground_state": {"method": "r²SCAN", "program": "our DFT code", "energy_above_hull_meV_per_atom": 47, "magnetic_order": "none"}, "run_times": {"this_property": ["Our DFT code, r²SCAN single point with Bader charges (9 atoms, 480 k-points): 27 s on 4 vCPUs (AMD EPYC)."]}}